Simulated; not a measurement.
{"formula": "HoFe4Al8", "space_group": "I4/mmm", "property": "surface energy and work function", "of": {"face": "(1 0 0)", "terminations": ["HoAl4, with Al at 1.38 Å beneath it as cut", "Al, with Al at 0.55 Å and 4 Fe at 0.79 Å beneath it as cut"]}, "method": {"name": "r²SCAN on a slab", "program": "our DFT code", "known_error": "In our r²SCAN tests on four faces of Fe and Ni, work functions were 0.25 to 1.0 eV too low, and Fe's mean surface energy matched measurement; other magnets' are untested."}, "notes": ["The slab was started in the crystal's magnetic order, and no other was tried at the face.", "The surface stress is rough: in our test on one face of a metal, it went from 0.8 to 1.9 N/m with the mesh and the thickness.", "The moments are sizes, for each element's outermost atoms, however deep those lie. Each is within a sphere whose radius is about 0.4 of its atom's shortest bond, so a change in that bond at the face changes the value by that alone.", "The cut breaks 25.3 Al–Al (2.73 to 3.17 Å), 18.4 Fe–Al (2.52 to 2.63 Å), 9.2 Ho–Fe (3.32 Å) and 6.9 Ho–Al (2.97 to 3.16 Å) bonds per nm², for the two new faces together.", "The slab's two sides differ, so its energy and stress are their means, and any pair of numbers is in the order of the terminations.", "The slab is bare and stoichiometric. A learned potential (PET-OMat) chose its cut and starting positions, from which r²SCAN relaxed it, with its middle held. A reconstruction may have been missed, and no other thickness was tried.", "The remaining notes are on the crystal's structure and ground state.", "Ho is calculated as trivalent, with its 4f electrons held in the core, so their moment and levels are left out. Its PAW file is pslibrary's, regenerated with an added f projector that was set by agreement with VASP.", "r²SCAN can give a metal moments that are too large, or that the real one lacks, and can choose the wrong order."], "values": {"mean_surface_energy_J_per_m2": 1.66, "work_function_eV": [4.26, 4.36], "mean_tensile_surface_stress_averaged_over_directions_N_per_m": 1.3, "outer_atoms_move_out_from_slab_middle_A": [{"Ho": 0.0, "Al": {"least": -0.05, "greatest": 0.05}}, {"Al": 0.03}], "moment_within_spheres_of_topmost_atoms_μB": [{"Fe": 2.05}, {"Fe": 2.34}], "their_moment_within_spheres_in_the_crystal_μB": [{"Fe": 1.99}, {"Fe": 1.99}]}, "structure": {"cell": {"a": 8.696, "c": 4.993}, "sites": [["Ho", "2a", 0, 0, 0], ["Fe", "8f", 0.25, 0.25, 0.25], ["Al", "8i", 0.3411, 0, 0], ["Al", "8j", 0.2781, 0.5, 0]], "relaxed_in": "r²SCAN", "starting_structure": "a calculated one from the Materials Project", "slab": {"atoms": 39, "thickness_A": 13.0, "surface_cell": {"a": 4.99, "b": 8.7, "gamma": 90.0}}}, "ground_state": {"method": "r²SCAN", "program": "our DFT code", "energy_above_hull_meV_per_atom": 0, "magnetic_order_without_4f_moments": "ferromagnetic"}, "run_times": {"this_property": ["The learned potential PET-OMat, first guess at the structure, which DFT may not use (13 atoms): 14 s on 4 vCPUs (AMD EPYC).", "The learned potential PET-OMat, screening and relaxations of candidate slabs, 3 runs (at most 96 atoms): from 56 s (1 face) to 3.1 min (12 faces) on 16 vCPUs (AMD EPYC), summing to 5.2 min.", "Our DFT code, r²SCAN relaxation in a fixed cell, 6 runs (spin-polarised, cell with vacuum): from 58 s (26 atoms, 64 k-points, 4 steps) to 3.3 min (39 atoms, 36 k-points, 7 steps) on 16 vCPUs (AMD EPYC), summing to 11 min.", "Our DFT code, r²SCAN single point, 10 runs (spin-polarised): from 19 s (13 atoms, 11×11×11 k-mesh) to 4.1 min (39 atoms, 81 k-points, cell with vacuum) on 16 vCPUs, summing to 18 min.", "Together these used 8.9 vCPU-hours.", "These runs were for 6 cuts of its faces together."]}}